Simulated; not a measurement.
{"formula": "C3H4N4O", "space_group": "P2_1/c", "property": "relaxed structure and formation energy", "method": {"name": "r²SCAN+rVV10", "program": "dft", "known_error": "On molecular and organic crystals with hydrogen in our tests, none with a Hubbard U, it put 14 formation energies 0.1 eV per atom below their measured enthalpies, and made volumes 5% too small, on average. Its competing phases and elements may have used any of our builds. Put on one zero, their energies agreed within 0.13 meV per atom in nine of ten, but about one magnetic run in fifty ended in another state."}, "notes": ["The hull is built from a list of measured and predicted phases of these elements, in the same method. Most of those were relaxed by a learned potential and then loosely by DFT, which in a few left the potential's cell as it was.", "The formation energy leaves out zero-point energy, which matters with so much hydrogen, and in our tests those of compounds rich in N–H bonds lay 0.06 to 0.19 eV per atom below their measured enthalpies.", "The cohesive energy is relative to free atoms, and not to free molecules.", "An organic compound can lie far above the hull and still keep, since its bonds change only over high barriers.", "The groups are judged by their atoms' distances, and leave out bonds to metals.", "A label such as C1 counts that element's sites, in the structure's order.", "The formation energy is relative to graphite, H₂ molecules, O₂ molecules and N₂ molecules.", "Our list of phases has no other structure of this formula, so none was compared.", "In a crystal of molecules, the gap in r²SCAN+rVV10 was typically 35 to 45% narrower than by G₀W₀ in our tests."], "values": {"formation_energy_eV_per_atom": -0.256, "energy_above_hull_meV_per_atom": 134, "cohesive_energy_eV_per_atom": 4.8, "band_gap_eV": 4.2, "gap_is_direct": false, "least_direct_gap_eV": 4.37, "density_g_per_cm3": 1.79, "volume_Å3_per_atom": 8.67, "magnetic_order": "none", "covalent_groups_of_non_metals_per_formula_unit": {"C3H4N4O": 1}, "dimensions_of_bonding": 0, "is_polar": false, "nearest_neighbours_Å": {"H–N": 1.02, "C–H": 1.08, "C–O": 1.25, "C–N": 1.32}, "neighbours": {"C1": "1 O at 1.25 Å, 1 N at 1.32 Å and 1 C at 1.48 Å", "C2": "2 N at 1.33 and 1.36 Å and 1 C at 1.48 Å", "C3": "1 H at 1.08 Å and 2 N at 1.32 and 1.34 Å (N–C–N 110°)", "H1": "1 N at 1.02 Å, facing 1 N at 1.99 Å (N–H···N 153°)", "H2": "1 C at 1.08 Å", "H3 and H4": "1 N at 1.02 to 1.03 Å, facing 1 O at 1.83 to 1.96 Å (N–H···O 168 to 175°)", "O": "1 C at 1.25 Å", "N1": "2 H at 1.02 Å (119° apart) and 1 C at 1.32 Å", "N2": "1 C at 1.33 Å and 1 N at 1.34 Å (C–N–N 103°)", "N3": "2 C at 1.32 and 1.36 Å (103° apart)", "N4": "1 H at 1.03 Å, 1 C at 1.34 Å and 1 N at 1.34 Å (C–N–N 110°)"}, "lowest_mixture_of_other_formulas": [{"formula": "NH4CH2O2N", "space_group": "Ibam", "share_of_atoms": 0.458, "formation_energy_eV_per_atom": -0.731, "structure_is_from": "the Materials Project"}, {"formula": "C3H6N6", "space_group": "P2_1/c", "share_of_atoms": 0.208, "formation_energy_eV_per_atom": -0.23}, {"formula": "N2", "space_group": "P4_2/mnm", "share_of_atoms": 0.167, "formation_energy_eV_per_atom": -0.047, "structure_is_from": "the Materials Project"}, {"formula": "C", "share_of_atoms": 0.167}], "energy_above_that_mixture_meV_per_atom": 134}, "measured": ["Measured at 298 K: a = 3.694 Å, b = 17.527 Å, c = 7.702 Å and β = 114.10° (Xie, Acta Crystallographica E, 2008; COD 2218368). The relaxed volume is 8.6% smaller. In the measured cell, the relaxed fractional coordinates put every atom but H within 0.05 Å of its measured place, and every H within 0.22 Å. A measured place of H is often rough, above all where it was found with X-rays, which hardly see H and put it too near the atom that it is bonded to.", "Measured: volume 9.48 Å³/atom (298 K, diffraction)."], "structure": {"cell": {"a": 3.484, "b": 17.248, "c": 7.472, "beta": 112.02}, "sites": [["C", "4e", 0.1119, 0.0813, 0.3106], ["C", "4e", 0.1715, 0.6292, 0.348], ["C", "4e", 0.3746, 0.1623, 0.8872], ["H", "4e", 0.181, 0.0157, 0.8328], ["H", "4e", 0.135, 0.1641, 0.7451], ["H", "4e", 0.2444, 0.5328, 0.8825], ["H", "4e", 0.4641, 0.2166, 0.4561], ["O", "4e", 0.3882, 0.1118, 0.4526], ["N", "4e", 0.0502, 0.0055, 0.2869], ["N", "4e", 0.1677, 0.706, 0.3401], ["N", "4e", 0.4506, 0.5996, 0.5141], ["N", "4e", 0.46, 0.7259, 0.51]], "relaxed_in": "r²SCAN+rVV10", "before_relaxation": {"source": "a measured one from the Crystallography Open Database", "space_group": "P2_1/c", "cell": {"a": 3.694, "b": 17.527, "c": 7.702, "beta": 114.1}, "sites": [["C", "4e", 0.1144, 0.0819, 0.3077], ["C", "4e", 0.1698, 0.6298, 0.3491], ["C", "4e", 0.3753, 0.1628, 0.8921], ["H", "4e", 0.14, 0.0098, 0.8163], ["H", "4e", 0.1673, 0.163, 0.7721], ["H", "4e", 0.2072, 0.524, 0.8668], ["H", "4e", 0.4702, 0.2288, 0.454], ["O", "4e", 0.3882, 0.1116, 0.448], ["N", "4e", 0.0534, 0.0073, 0.2832], ["N", "4e", 0.1623, 0.7056, 0.3407], ["N", "4e", 0.4528, 0.6004, 0.5123], ["N", "4e", 0.459, 0.7252, 0.5088]]}}, "notes_on_the_results": {"notes": ["DFT reaches this structure both by itself and after a learned potential has taken the relaxation's first steps. No distortion of lower symmetry was looked for, except any that an order of spins or orbitals brings, so the crystal may be unstable against one.", "Its volume ends 9% smaller than in the measured structure from which it began. The calculation leaves out thermal and zero-point expansion.", "The strongest bonds, judged by their lengths, form separate C₃H₄ON₄ groups, and the shortest contact between those is H–O at 1.83 Å. Between atoms other than H it is O–N at 2.84 Å.", "The relaxed crystal is itself among the listed phases, and the Materials Project or the COD lists a sample in its space group.", "No moments survive from a start with parallel spins.", "The band gap is indirect, from a point near k = (0.03, 0.08, −0.49) to the zone-boundary point k = (0.5, 0, 0). The least direct gap lies at the zone-boundary point k = (0.5, 0, 0). Here k is in the reciprocal axes of the conventional cell."]}, "run_times": {"relaxation_and_ground_state": ["The learned potential PET-MAD, first guess at the structure, which DFT may not use (48 atoms): 16 s on 4 vCPUs (Intel Xeon).", "r²SCAN+rVV10 single point, 2 runs (48 atoms, 20 k-points, spin-polarised): 10 to 19 s each on 16 vCPUs (Intel Xeon).", "r²SCAN+rVV10 relaxation, 5 runs (48 atoms): from 8 s (18 k-points, 6 steps) to 43 s (16 k-points, 13 steps) on 16 vCPUs (Intel Xeon), summing to 2.1 min.", "r²SCAN+rVV10 single point with band energies, 3 runs (48 atoms, 24 k-points): from 12 s (bands at 60 k-points) to 16 s (bands at 20 k-points) on 16 vCPUs, summing to 41 s.", "Together these used 53 vCPU-minutes."]}}